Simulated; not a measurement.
{"formula": "NbP4O12", "space_group": "C2/c", "property": "refractive index and optical absorption", "method": {"name": "r²SCAN by independent particles, moved to HSE06's gap, without excitons, local fields, phonons or spin–orbit coupling", "program": "dft", "known_error": "We have no test on magnets, and in our tests on 54 other crystals with direct gaps over 1.2 eV, it missed the refractive index measured below the gap by 3% on average."}, "notes": ["The onsets share the error of HSE06's gap. In our one test on a magnet of a 4d or 5d metal HSE06's gap was about 2 eV wider than the measured one, and in 44 magnetic insulators of 3d metals it missed by 0.7 eV on average.", "Coordinates of k are in the reciprocal axes of the conventional cell.", "The remaining notes are on the crystal's structure and ground state.", "r²SCAN can choose the wrong magnetic order, or give one to a crystal that really has none."], "caution": "Some of these results are doubtful; see the notes after them.", "structure": {"cell": {"a": 11.952, "b": 8.305, "c": 10.176, "beta": 117.49}, "sites": [["Nb", "4c", 0.25, 0.25, 0], ["P", "8f", 0.0161, 0.2392, 0.4736], ["P", "8f", 0.176, 0.002, 0.6973], ["O", "8f", 0.0444, 0.3797, 0.4109], ["O", "8f", 0.0482, 0.0938, 0.1458], ["O", "8f", 0.0689, 0.2508, 0.95], ["O", "8f", 0.1426, 0.1512, 0.5891], ["O", "8f", 0.2316, 0.3988, 0.826], ["O", "8f", 0.2168, 0.0595, 0.8518]], "relaxed_in": "r²SCAN", "starting_structure": "a calculated one from the Materials Project"}, "values": {"refractive_index_at_long_wavelengths": 1.67, "electronic_permittivity": 2.78, "refractive_index_at_589_nm": 1.69, "refractive_index_at_589_nm_by_polarisation": {"at 47° from c": 1.66, "along b": 1.66, "at 20° from a": 1.75}, "birefringence_at_long_wavelengths": 0.084, "birefringence_at_589_nm": 0.092, "abbe_number": null, "onset_of_direct_absorption_at_1_per_μm_eV": 2.89, "onset_above_band_gap_eV": 0.52, "onset_of_direct_absorption_at_10_per_μm_eV": 5.36, "direct_absorption_at_589_nm_per_μm": 0, "efficiency_of_an_ideal_solar_cell_0.5_μm_thick_by_direct_absorption_percent": 1.9}, "ground_state": {"method": "r²SCAN", "program": "dft", "energy_above_hull_meV_per_atom": 40, "magnetic_order": "antiferromagnetic"}, "notes_on_the_results": {"notes": ["Every transition is moved up by 1.41 eV, which makes the least direct gap 2.38 eV, as in HSE06. That is also its band gap, to within 0.02 eV.", "The transition across r²SCAN's least direct gap, at the zone-boundary point k = (1, 0, 0), is forbidden or nearly so: its Kane energy 2|p|²/m is under 0.01 eV. No transition at that point up to 3.0 eV higher has a mean Kane energy of 1 eV.", "Direct absorption that is under 1 per μm, but can still matter in a thick piece, begins at the least direct gap of 2.38 eV.", "Some polarisation reaches 1 per μm at 2.88 eV, but from 3.67 to 5.07 eV none does, and only at 5.37 eV do they all. The first polarisation lies at 13° from c and the last nearly perpendicular to the ab plane, 19° apart. In between, the strongest absorption falls back to 0.00 per μm, at 3.17 eV.", "Up to 9 eV, the mean ε₂, smoothed by 0.1 eV, has peaks of 0.20 at 3.6 eV, 0.71 at 5.5 eV, 1.8 at 7.0 eV and 1.6 at 7.5 eV.", "The mean index rises by 0.0090 from 656 to 486 nm, for an Abbe number of 76.6, which doesn't count, since the crystal absorbs at or near those wavelengths.", "Sunlight (AM1.5G) offers 7.9 mA/cm² above the band gap of 2.37 eV, of which a film 500 nm thick on a mirror, with no reflection at its front, absorbs 1.0. With only the radiative loss of a perfect absorber with that gap, a film's efficiency would be 1.9%. That is as uncertain as the absorption near the edge.", "The shift exceeds the gap that it corrects, so the strength of the absorption near the edge is uncertain. Where that absorption is strong, the index is uncertain too, even at long wavelengths. In a magnet one shift for all transitions is crude, and those within an ion's own shell, which colour many such crystals, are missing.", "A weaker band lies below the main absorption, and the onset at 1 per μm may be either's.", "The remaining notes are on the crystal's structure and ground state.", "Another structure of this formula, one from the Materials Project in space group C2/c too but with its atoms arranged differently, lies 24 meV per atom below the crystal.", "Without a U, the gap in r²SCAN of a compound with moments on an open d shell can be several times too narrow."]}, "run_times": {"this_property": ["HSE06 single point with band energies (34 atoms, 18 k-points, bands at 6 k-points, spin-polarised): 1.9 min on 16 vCPUs (Intel Xeon).", "r²SCAN single point with independent-particle optics (34 atoms, 100 k-points, 213 bands, k·p interpolation between the k-points, spin-polarised): 2.9 min on 16 vCPUs (Intel Xeon).", "r²SCAN single point with independent-particle optics (34 atoms, 100 k-points, 1 k-point for the optics, 53 empty bands, spin-polarised): 62 s on 16 vCPUs (AMD EPYC).", "Together these used 94 vCPU-minutes."]}}